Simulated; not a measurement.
{"formula": "Y2CuAl3", "space_group": "P6_3/mmc", "property": "optical response and colour of a metal", "method": {"name": "r²SCAN", "program": "dft", "known_error": "In our tests on 21 metals, its reflectance near 633 nm missed the measured one by 4 percentage points in the median, but by 19 to 28 in copper, TiN and AuAl₂, and in an earlier test by 38 in VN."}, "notes": ["The spectrum is that of independent particles, without local fields or spin–orbit coupling. The free electrons' damping isn't calculated, but taken as 0.1 eV. The transitions between bands are smeared by 0.1 eV, and their lifetimes, which would smooth peaks and dips, are left out.", "A reflectance is a flat surface's at normal incidence, and the colour is that of its mirror reflection in daylight. They and ε are means over polarisations. The film is free-standing and has that mean ε, and the sunlight is AM1.5G. The sphere is far smaller than the wavelength, and a value for a range is a mean over photon energy. The dip is the lowest clear local minimum from 390 to 750 nm, and its place is only rough.", "The lowest plasmon is taken as the first energy at which ε₁ rises through zero with an ε₂ under 2, or under 5 if that zero is sharp. The strongest peak of energy loss can lie far higher. Over 8 eV ε₁ often grazes zero, so the plasmon can be many eV wide, and another zero could have counted. Its energy hasn't been tested against measurement."], "structure": {"cell": {"a": 5.542, "c": 8.671}, "sites": [["Y", "4f", "1/3", "2/3", 0.0684], ["Cu", "2a", 0, 0, 0], ["Al", "6h", 0.8332, 0.6664, 0.25]], "relaxed_in": "r²SCAN", "starting_structure": "a calculated one from the Alexandria database"}, "values": {"unscreened_plasma_energy_of_free_electrons_eV": 3.88, "least_unscreened_plasma_energy_over_polarisations_eV": 3.8, "polarisation_of_plasmon_and_onset": "none, as they are those of the mean ε", "lowest_plasmon_eV": 14.48, "interband_onset_eV": null, "reflectance_percent": {"450 nm": 53, "550 nm": 54, "633 nm": 54, "650 nm": 55}, "permittivity_at_633_nm": {"ε1": -0.13, "ε2": 20}, "dip_in_reflectance": {"wavelength_nm": 400, "reflectance_percent": 45}, "interband_ε2": {"0.5 eV": 72, "0.75 eV": 57, "1 eV": 29, "1.25 eV": 17, "1.5 eV": 20, "2 eV": 19, "3 eV": 12, "5 eV": 9.4}, "plasmonic_quality_−ε1/ε2_at_633_nm": 0.01, "colour_CIELAB": {"L*": 78, "a*": -2, "b*": 1, "C*": 2}, "sunlight_absorbed_by_an_opaque_piece_percent": 42, "daylight_through_a_10_nm_film_percent": 23, "width_of_hyperbolic_range_eV": 0.0, "absorption_of_a_small_sphere_in_water_um2_per_um3": {"400 to 700 nm": 16, "700 to 1350 nm": 6.3}, "mean_interband_ε2_from_800_to_2500_nm": 36}, "ground_state": {"method": "r²SCAN", "program": "dft", "energy_above_hull_meV_per_atom": 33, "magnetic_order": "none"}, "notes_on_the_results": {"notes": ["The free electrons' plasma energy is 3.88 eV (3.8 across c and 4.0 along c). The mean ε₁ first rises through zero at 1.40 eV, but with an ε₂ of 19 that is too damped to count as a plasmon. The lowest zero that is sharp, or has little loss, is the plasmon at 14.48 eV.", "The mean ε₂ of the transitions between bands is already over 1 at 0.3 eV, the lowest energy that is looked at, so no onset is given. A clear window, in which it stays under 1 just above the plasmon, is looked for only where the plasmon lies under 5 eV.", "At 633 nm, by axis, ε is 1.8 + 21i across c and −4.0 + 19i along c. Depending on the polarisation, it reflects 53% across c and 57% along c, a contrast of 5 points by the unrounded values.", "The absorption of a small sphere of it in water has no strong, clear peak between 0.5 and 5 eV, but rises to 56 μm² per μm³ by 5 eV. The sphere's plasmon needs ε₁ near −3.5 and a small ε₂.", "From 1.55 eV to 2.30 eV, ε₁ is negative for one polarisation and positive for another, and that is the widest of several such stretches. But to count as hyperbolic it has to be larger in size than ε₂ in both, and no such range is 0.05 eV wide. Within that stretch it comes nearest at 1.77 eV, where ε is 4.4 + 21i across c and −5.2 + 25i along c."]}, "run_times": {"this_property": ["r²SCAN single point with independent-particle optics (12 atoms, 320 k-points, 139 bands, k·p interpolation between the k-points): 2.1 min on 4 vCPUs (Intel Xeon)."]}}